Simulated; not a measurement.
{"formula": "C15H13ClNO2PSe", "space_group": "P-1", "property": "electric field gradients and quadrupole couplings", "method": {"name": "r²SCAN+rVV10", "program": "dft", "known_error": "In our tests on 74 crystals, 83 quadrupole couplings of various elements lay typically 10% from the measured ones, and within 25% four times in five, though small ones can be far off."}, "notes": ["The gradients are for atoms at rest. Vzz is the tensor's principal value of largest size. A coupling is the size of eQVzz/h, for the isotope's tabulated quadrupole moment Q (Stone, IAEA, INDC(NDS)-0833, 2021). A site's number counts its element's sites in the structure's order.", "Our tests had no ²H, and no ¹⁴N in a molecule. Where water or a CH₃, NH₃ or NH₄ group turns, a measured coupling is an average, and can be far smaller.", "The remaining notes are on the crystal's structure and ground state.", "In a crystal of molecules, the gap in r²SCAN+rVV10 was typically 35 to 45% narrower than by G₀W₀ in our tests."], "caution": "Some of these results are doubtful; see the notes after them.", "structure": {"cell": {"a": 8.323, "b": 9.845, "c": 9.722, "alpha": 80.27, "beta": 75.79, "gamma": 76.7}, "sites": [["C", "2i", 0.0365, 0.0182, 0.2734], ["C", "2i", 0.017, 0.1449, 0.8609], ["C", "2i", 0.0889, 0.9354, 0.1617], ["C", "2i", 0.0983, 0.4805, 0.7315], ["C", "2i", 0.121, 0.9809, 0.6351], ["C", "2i", 0.1763, 0.1426, 0.7694], ["C", "2i", 0.1908, 0.5808, 0.6218], ["C", "2i", 0.2145, 0.4758, 0.9384], ["C", "2i", 0.2275, 0.0619, 0.6555], ["C", "2i", 0.3113, 0.3976, 0.0451], ["C", "2i", 0.3438, 0.4707, 0.1437], ["C", "2i", 0.3626, 0.2515, 0.0576], ["C", "2i", 0.4232, 0.3992, 0.2515], ["C", "2i", 0.4415, 0.1783, 0.1659], ["C", "2i", 0.471, 0.253, 0.263], ["H", "2i", 0.0238, 0.7907, 0.052], ["H", "2i", -0.016, 0.5399, 0.7926], ["H", "2i", 0.0624, 0.4061, 0.6793], ["H", "2i", 0.1191, 0.0816, 0.2905], ["H", "2i", 0.1598, 0.9183, 0.5467], ["H", "2i", 0.2123, 0.9339, 0.0914], ["H", "2i", 0.2311, 0.6536, 0.6727], ["H", "2i", 0.2977, 0.5261, 0.5487], ["H", "2i", 0.3038, 0.5842, 0.134], ["H", "2i", 0.35, 0.0633, 0.5842], ["H", "2i", 0.4479, 0.4575, 0.3267], ["H", "2i", 0.476, 0.0647, 0.1737], ["H", "2i", 0.4683, 0.8028, 0.6514], ["P", "2i", 0.3154, 0.2398, 0.8041], ["O", "2i", 0.1446, 0.5992, 0.9423], ["O", "2i", 0.3287, 0.1739, 0.9665], ["N", "2i", 0.2007, 0.4024, 0.8332], ["Se", "2i", 0.4523, 0.7647, 0.3381], ["Cl", "2i", 0.0459, 0.6849, 0.517]], "relaxed_in": "r²SCAN+rVV10", "starting_structure": "a measured one from the Crystallography Open Database"}, "values": {"sites": {"C1": {"Vzz_1e21_V_per_m2": 3.6, "asymmetry": 0.06}, "C2": {"Vzz_1e21_V_per_m2": 3.39, "asymmetry": 0.27}, "C3": {"Vzz_1e21_V_per_m2": 3.15, "asymmetry": 0.06}, "C4": {"Vzz_1e21_V_per_m2": 3.56, "asymmetry": 0.48}, "C5": {"Vzz_1e21_V_per_m2": 3.07, "asymmetry": 0.05}, "C6": {"Vzz_1e21_V_per_m2": -1.76, "asymmetry": 0.72}, "C7": {"Vzz_1e21_V_per_m2": 4.65, "asymmetry": 0.22}, "C8": {"Vzz_1e21_V_per_m2": 3.14, "asymmetry": 0.77}, "C9": {"Vzz_1e21_V_per_m2": 3.27, "asymmetry": 0.17}, "C10": {"Vzz_1e21_V_per_m2": 1.36, "asymmetry": 0.85}, "C11": {"Vzz_1e21_V_per_m2": 3.41, "asymmetry": 0.24}, "C12": {"Vzz_1e21_V_per_m2": -3.92, "asymmetry": 0.49}, "C13": {"Vzz_1e21_V_per_m2": 2.76, "asymmetry": 0.05}, "C14": {"Vzz_1e21_V_per_m2": 2.35, "asymmetry": 0.31}, "C15": {"Vzz_1e21_V_per_m2": 3.54, "asymmetry": 0.06}, "H1": {"Vzz_1e21_V_per_m2": 2.72, "asymmetry": 0.08, "isotope": "2H", "quadrupole_coupling_size_MHz": 0.188, "highest_NQR_line_MHz": 0.145}, "H2": {"Vzz_1e21_V_per_m2": 2.74, "asymmetry": 0.08, "isotope": "2H", "quadrupole_coupling_size_MHz": 0.189, "highest_NQR_line_MHz": 0.145}, "H3": {"Vzz_1e21_V_per_m2": 2.68, "asymmetry": 0.07, "isotope": "2H", "quadrupole_coupling_size_MHz": 0.185, "highest_NQR_line_MHz": 0.142}, "H4": {"Vzz_1e21_V_per_m2": 2.84, "asymmetry": 0.05, "isotope": "2H", "quadrupole_coupling_size_MHz": 0.197, "highest_NQR_line_MHz": 0.15}, "H5": {"Vzz_1e21_V_per_m2": 2.85, "asymmetry": 0.05, "isotope": "2H", "quadrupole_coupling_size_MHz": 0.197, "highest_NQR_line_MHz": 0.15}, "H6": {"Vzz_1e21_V_per_m2": 2.88, "asymmetry": 0.06, "isotope": "2H", "quadrupole_coupling_size_MHz": 0.199, "highest_NQR_line_MHz": 0.152}, "H7": {"Vzz_1e21_V_per_m2": 2.72, "asymmetry": 0.06, "isotope": "2H", "quadrupole_coupling_size_MHz": 0.188, "highest_NQR_line_MHz": 0.144}, "H8": {"Vzz_1e21_V_per_m2": 2.75, "asymmetry": 0.04, "isotope": "2H", "quadrupole_coupling_size_MHz": 0.19, "highest_NQR_line_MHz": 0.145}, "H9": {"Vzz_1e21_V_per_m2": 2.83, "asymmetry": 0.03, "isotope": "2H", "quadrupole_coupling_size_MHz": 0.196, "highest_NQR_line_MHz": 0.148}, "H10": {"Vzz_1e21_V_per_m2": 2.83, "asymmetry": 0.05, "isotope": "2H", "quadrupole_coupling_size_MHz": 0.196, "highest_NQR_line_MHz": 0.149}, "H11": {"Vzz_1e21_V_per_m2": 2.88, "asymmetry": 0.05, "isotope": "2H", "quadrupole_coupling_size_MHz": 0.199, "highest_NQR_line_MHz": 0.152}, "H12": {"Vzz_1e21_V_per_m2": 2.86, "asymmetry": 0.07, "isotope": "2H", "quadrupole_coupling_size_MHz": 0.197, "highest_NQR_line_MHz": 0.151}, "H13": {"Vzz_1e21_V_per_m2": 2.85, "asymmetry": 0.05, "isotope": "2H", "quadrupole_coupling_size_MHz": 0.197, "highest_NQR_line_MHz": 0.151}, "P": {"Vzz_1e21_V_per_m2": 7.08, "asymmetry": 0.87}, "O1": {"Vzz_1e21_V_per_m2": -15.0, "asymmetry": 0.14, "isotope": "17O", "quadrupole_coupling_size_MHz": 9.26, "highest_NQR_line_MHz": 2.77}, "O2": {"Vzz_1e21_V_per_m2": 15.2, "asymmetry": 0.62, "isotope": "17O", "quadrupole_coupling_size_MHz": 9.39, "highest_NQR_line_MHz": 2.64}, "N": {"Vzz_1e21_V_per_m2": -8.1, "asymmetry": 0.11, "isotope": "14N", "quadrupole_coupling_size_MHz": 4.0, "highest_NQR_line_MHz": 3.11}, "Se": {"Vzz_1e21_V_per_m2": 43.3, "asymmetry": 0.2}, "Cl": {"Vzz_1e21_V_per_m2": 35.3, "asymmetry": 0.02, "Vzz_axis": "towards a neighbouring C", "isotope": "35Cl", "quadrupole_coupling_size_MHz": 69.7, "highest_NQR_line_MHz": 34.9}}}, "ground_state": {"method": "r²SCAN+rVV10", "program": "dft", "energy_above_hull_meV_per_atom": 228, "magnetic_order": "none"}, "notes_on_the_results": {"notes": ["By Löwdin's projections, Cl's p orbital along the axis of Vzz holds 1.29 electrons, and the two across it 1.96 each on average. These counts move charge from anions to cations, so they compare only between sites with like neighbours, and to about 0.03 electron. In our tests such counts followed large changes of a gradient, but not always those of about 10%.", "Where the asymmetry is near 1, Vzz's sign and axis say little.", "The remaining notes are on the crystal's structure and ground state.", "Its volume ends 6% smaller than in the measured structure from which it began. The calculation leaves out thermal and zero-point expansion."]}, "run_times": {"this_property": ["r²SCAN+rVV10 single point with electric field gradients (68 atoms, 60 k-points): 37 s on 16 vCPUs (Intel Xeon).", "r²SCAN+rVV10 single point (68 atoms, 60 k-points): 73 s on 16 vCPUs (Intel Xeon).", "Together these used 29 vCPU-minutes."]}}